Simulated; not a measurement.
{"property": "core-level binding energies and their shifts (XPS)", "surface": "Si(100)-(2×1), with one H on each dimer atom", "species": "InMe3 (trimethylindium), after a reaction on the surface. It is split into CH3In (bonded to the surface's Si) and 2 × CH3 (bonded to the surface's Si). Within the adsorbate 2 In–C bonds opened. Within the slab 2 Si–Si bonds opened.", "structure_from": "r²SCAN+rVV10 in our DFT code relaxed it, after a search with a learned potential. That search was for the whole adsorbate and met this product on the way, so other products may lie lower, and the barrier to it wasn't calculated. In that functional it lies at -1.52 eV from the clean slab and the free adsorbate.", "series": ["Core levels of the products of the adsorption of the compounds MMe3 on Si(100)-(2×1), with one H on each dimer atom, changing the central atom M", "Core levels of the products of the adsorption of InMe3 on H-ended (100) faces, changing the semiconductor", "Core levels of the products of the adsorption of InMe3 on H-ended Si, changing the face", "Core levels of the products of the adsorption of InMe3 on the metals, nitrides and oxides that meet in selective deposition, changing the surface", "Core levels of the products of the adsorption of InMe3 on Si(100), changing how the surface is ended"], "slab": "The slab was cut from the bulk crystal, with 7 atomic layers and an H-capped back. The lowest 2 layers and their H are held. Here its cell has 56 Si, 33 H, In and 3 C in all, on 1.18 nm², which makes 0.85 of the added species per nm². This is the flat monohydride, whereas a wafer that was last cleaned in HF is rougher and richer in H.", "definition": "A binding energy is the energy that takes one electron out of that atom's core shell, with the other electrons relaxed and the nuclei held, as in the main line of an X-ray photoelectron spectrum (XPS). It counts from the clean face's vacuum level, with the substrate's own lines held where they are on the clean face, as spectra are aligned in practice. A measured spectrum counts from the sample's Fermi level, and so lies several eV lower, so it's the distances between the lines here, the substrate's included, that compare with one. A shift is this line less the other, so that a positive one is a higher binding energy. Its initial-state part is the change in the depth of the shell's Kohn–Sham level without a hole, and its final-state part is the rest, which is negative where the hole is better screened. Satellites, multiplets and vibrations are left out.", "method": "Plane-wave PAW DFT in VASP 6.6.1, in r²SCAN, HSE06 and PBEsol, all on that one structure, with a cutoff of 450 eV, real-space projectors, Gaussian smearing of 0.05 eV, a shifted 2×2 mesh, and the Coulomb kernel cut off across the vacuum. The PAW files are Si_GW, H, In_d and C. Each energy is the difference of two self-consistent total energies, with and without the hole (ΔSCF). The hole is spherical and has no spin, and the rest of the core is frozen. The runs have no spin. The electron leaves the slab. Our own classical correction turns the thin slab, with a hole in every cell, into a thick solid with one hole. It treats the hole as a charge in a layered dielectric (after Komsa and Pasquarello, Phys. Rev. Lett. 110, 095505, 2013), whose permittivity is the slab's own answer to a field in r²SCAN. With a hole the bands' fillings are held, with few or no empty bands, so VASP's warnings of too few bands and of their order are expected. The energy is minimised until a step gains under 3 meV, or for at most 16 steps (twice, if those still gain over 30), in PBEsol from the ground state's orbitals, and then in each other functional from the last one's. That aims at the state which grows out of the ground state, though where the hole pulls an empty level down, electrons can drift into it. HSE06 took one point of that mesh, plus r²SCAN's change from there to the whole mesh. Charges are Bader's, from critic2, and count the hole's own. They're only a rough guide to a shift, since a hole makes its atom's basin swell, and the border between two atoms of one element moves easily. So a species' gain of Bader electrons overstates what the hole draws from the slab, most of all where its atom is bonded to the surface. A bond here is a distance within about 0.4 Å of the sum of two covalent radii.", "scale": "The calculation gives only differences, so each functional is made to match one measured line of each element, which no shift depends on: In 3d5/2 at 443.9 eV from the Fermi level in indium (as given by the X-Ray Data Booklet), with HSE06 made to match r²SCAN on InMe3 gas instead; C 1s at 290.84 eV in CH4 gas (as given by Wang and Chong, 2025); Si 2p3/2 at 107.1 eV in SiH4 gas (our estimate from the 107.3 eV that Ozaki et al., 2016 give for Si 2p, which we take for the doublet's centre). ", "known_errors": "Our lab check was on bare and ended faces of Si, Ge, diamond and SiC, small organic molecules on Si and Ge, and bare III–V faces. r²SCAN missed 31 measured shifts between two lines of one element in one sample by 0.12 eV on average, or 25% of their mean size (HSE06 by 0.12 eV and PBEsol by 0.14 eV), and by 0.6 at most, and had the right sign in 24 of the 25 of 0.2 eV or more. It missed 6 distances between lines of unlike elements by 0.17 eV on average, or 0.06% (HSE06 by 0.16 eV and PBEsol by 0.24 eV), and by 0.3 at most. In a change of those from one species or surface to another it missed by 0.23 eV, or 25% of the changes' mean size. That met our own marks. It had no case like this one, with such a species on this sort of substrate, so these values' errors may be larger. The scale of In is set in a metallic crystal, and carries over to other materials less well. On such scales r²SCAN's binding energies of gases were off from measurements by -0.1 to +0.1 eV for Sn, -1.2 to -0.3 eV for Ti, -1.1 to -0.3 eV for Cr, +0.3 to +0.4 eV for Fe and +0.2 to +0.9 eV for Co (at most 0.3%), and no other element was tested. A distance between such a line and another element's has that error too, and shifts between like compounds should be surer. On the molecules by which we chose the PAW files, r²SCAN's shifts differed on average from those of all-electron PySCF, whose whole core relaxes, by 0.04 eV for In (2%; 3 molecules; 0.08 eV in the final-state part alone), 0.05 eV for C (1%; 10 molecules; 0.03 eV in the final-state part alone) and 0.18 eV for Si (7%; 6 molecules; 0.11 eV in the final-state part alone). In tests on a few insulators and semiconductors, a line moved by 0.03 eV on average and 0.16 at most with the holes twice as far apart, at the same coverage (21 holes, in PBEsol); by 0.03 eV on average and 0.10 at most with a thicker slab (9 holes, in PBEsol); by 0.01 eV on average and 0.08 at most with a finer k-mesh (15 holes, in PBEsol); by 0.03 eV on average and 0.13 at most with a cutoff of 600 eV and exact projectors (9 holes, in r²SCAN). No shift of a surface species from a free molecule was checked against measurements, and such a one also has the error of the face's vacuum level. The lines are for this coverage, and include the field of the species in the other cells. In three PBEsol tests outside metals, a quarter of the coverage moved a line by 0.14 to 0.37 eV, or 14 to 27% of the species' change to the vacuum level. A line also depends on its structure: bonds 0.02 Å shorter moved one molecule's Hf 4f by 0.22 eV.", "substrate": {"about": "Its own lines are of a hole on one atom near the clean slab's middle, which is only 4 Å under its outermost atoms, moved by their initial-state shifts to the mean of that element's atoms there.", "binding_energy_eV": {"Si 2p3/2": {"r²SCAN": 103.85, "HSE06": 103.91, "PBEsol": 103.99}}, "standard_deviation_of_those_atoms'_levels_in_r²SCAN_eV": {"Si": 0.17}, "electronic_permittivity_in_the_slab's_middle_in_r²SCAN": 11.4, "change_of_the_vacuum_level_from_the_clean_face's_in_r²SCAN_eV": -0.36}, "lines": [{"line": "In 3d5/2", "atom": "In1", "which_is": "In in CH3In, bonded to C, and to 2 Si of the surface", "atoms_like_it_with_itself": 1, "bond_lengths_ang": {"C": [2.16], "surface Si": [2.56, 2.56]}, "height_over_the_clean_face's_outermost_heavy_atom_ang": 0.3, "binding_energy_eV": {"r²SCAN": 449.13, "HSE06": 449.14, "PBEsol": 449.04}, "shifts": [{"from": "free InMe3's In bonded to 3 C", "eV": {"r²SCAN": -1.36, "HSE06": -1.35, "PBEsol": -1.47}, "initial-state_part_in_r²SCAN_eV": 1.13, "final-state_part_in_r²SCAN_eV": -2.49}], "in_r²SCAN": {"bader_charge_without_and_with_the_hole_e": [0.66, 0.72], "species'_gain_of_bader_electrons_with_the_hole": 0.78, "correction_for_the_hole's_images_already_included_eV": 2.46}}, {"line": "C 1s", "atom": "C2", "which_is": "C in CH3, bonded to 3 H, and to Si of the surface", "atoms_like_it_with_itself": 2, "bond_lengths_ang": {"H": [1.09, 1.09, 1.09], "surface Si": [1.87]}, "height_over_the_clean_face's_outermost_heavy_atom_ang": 2.8, "binding_energy_eV": {"r²SCAN": 288.92, "HSE06": 288.94, "PBEsol": 288.91}, "shifts": [{"from": "free InMe3's C bonded to 3 H and In", "eV": {"r²SCAN": -0.43, "HSE06": -0.45, "PBEsol": -0.57}, "initial-state_part_in_r²SCAN_eV": 0.8, "final-state_part_in_r²SCAN_eV": -1.23}], "in_r²SCAN": {"bader_charge_without_and_with_the_hole_e": [-0.76, -1.43], "species'_gain_of_bader_electrons_with_the_hole": 0.3, "correction_for_the_hole's_images_already_included_eV": 2.92}}, {"line": "C 1s", "atom": "C3", "which_is": "C in CH3In, bonded to 3 H and In", "atoms_like_it_with_itself": 1, "bond_lengths_ang": {"H": [1.09, 1.09, 1.09], "In": [2.16]}, "height_over_the_clean_face's_outermost_heavy_atom_ang": 2.3, "binding_energy_eV": {"r²SCAN": 288.32, "HSE06": 288.34, "PBEsol": 288.37}, "shifts": [{"from": "free InMe3's C bonded to 3 H and In", "eV": {"r²SCAN": -1.03, "HSE06": -1.05, "PBEsol": -1.1}, "initial-state_part_in_r²SCAN_eV": 0.8, "final-state_part_in_r²SCAN_eV": -1.83}], "in_r²SCAN": {"bader_charge_without_and_with_the_hole_e": [-0.37, -1.22], "species'_gain_of_bader_electrons_with_the_hole": 0.48, "correction_for_the_hole's_images_already_included_eV": 2.76}}, {"line": "Si 2p3/2", "atom": "Si4", "which_is": "surface Si bonded to H and Si, and to 2 C of the species", "atoms_like_it_with_itself": 1, "bond_lengths_ang": {"H": [1.49], "Si": [2.37], "species C": [1.87, 1.87]}, "height_over_the_clean_face's_outermost_heavy_atom_ang": 2.4, "binding_energy_eV": {"r²SCAN": 104.85, "HSE06": 104.87, "PBEsol": 104.83}, "shifts": [{"from": "the substrate's own line", "eV": {"r²SCAN": 1.0, "HSE06": 0.96, "PBEsol": 0.84}, "initial-state_part_in_r²SCAN_eV": -0.1, "final-state_part_in_r²SCAN_eV": 1.1}], "in_r²SCAN": {"bader_charge_without_and_with_the_hole_e": [2.14, 0.93], "correction_for_the_hole's_images_already_included_eV": 2.81}}, {"line": "Si 2p3/2", "atom": "Si5", "which_is": "surface Si bonded to 3 Si, and to In of the species", "atoms_like_it_with_itself": 2, "bond_lengths_ang": {"Si": [2.34, 2.35, 2.38], "species In": [2.56]}, "height_over_the_clean_face's_outermost_heavy_atom_ang": -1.2, "binding_energy_eV": {"r²SCAN": 103.65, "HSE06": 103.72, "PBEsol": 103.82}, "shifts": [{"from": "the substrate's own line", "eV": {"r²SCAN": -0.2, "HSE06": -0.19, "PBEsol": -0.17}, "initial-state_part_in_r²SCAN_eV": -0.19, "final-state_part_in_r²SCAN_eV": -0.01}], "in_r²SCAN": {"bader_charge_without_and_with_the_hole_e": [-0.12, -1.36], "correction_for_the_hole's_images_already_included_eV": 2.39}}], "agreement_of_the_functionals": {"shifts_whose_sign_they_agree_on": 5, "shifts_whose_sign_they_disagree_on": 0, "their_mean_span": "0.10 eV, or 13% of the shifts' mean size"}, "clean_face's_top_atoms'_binding_energies_in_r²SCAN_eV": ["Si bonded to H and 3 Si, 0.0 Å deep: 104.12", "Si bonded to 4 Si, 1.2 Å deep: 103.87"], "structure": {"about": "In Å, with z along the outward normal. The atoms with lines are numbered, and the rest of the species and the slab's nearest atoms follow.", "cell_ang": [[10.872, 0.0, 0.0], [0.0, 10.872, 0.0], [0.0, 0.0, 23.0]], "atoms": ["In1 0.00 0.00 0.00", "C2 2.84 -0.66 2.44", "C3 -0.61 0.61 1.98", "Si4 2.45 -2.45 2.04", "Si5 1.73 1.14 -1.51", "C 0.66 -2.83 2.44", "H 0.42 -2.46 3.44", "H 0.47 -3.90 2.42", "H -0.05 -2.37 1.74", "H -0.03 0.04 2.71", "H -1.67 0.41 2.13", "H -0.41 1.67 2.12", "H 2.46 -0.43 3.44", "H 3.91 -0.48 2.43", "H 2.38 0.05 1.75", "H 3.30 -3.31 2.91", "H 0.07 -5.67 1.04", "H 5.67 -0.07 1.04", "Si 3.55 2.01 -0.33", "Si 2.93 -0.28 -2.95", "Si 3.09 -3.09 -0.16", "Si 0.29 2.49 -2.83", "Si -1.14 -1.73 -1.51", "H 3.19 2.41 1.07", "H -2.41 -3.19 1.07", "H -2.59 2.59 1.02", "H 4.13 -4.13 0.10", "Si -2.01 -3.55 -0.33", "Si -0.27 -5.22 -0.34", "Si 5.22 0.27 -0.34"]}, "run_times": ["the ground state of a slab in VASP, in PBEsol and then r²SCAN, with its answer to a field (93 atoms): 387 s on 16 vCPUs (Intel Xeon).", "the ground state of a slab in VASP, in PBEsol and then r²SCAN and then HSE06 (93 atoms): 343 s on 16 vCPUs (AMD EPYC).", "a core hole of a slab in VASP, in PBEsol and then r²SCAN, 5 runs (93 atoms): 198 to 323 s each on 16 vCPUs (AMD EPYC, Intel Xeon).", "a core hole of a slab in VASP, in PBEsol and then r²SCAN and then HSE06, 5 runs (93 atoms): 245 to 453 s each on 16 vCPUs (AMD EPYC, Intel Xeon)."]}